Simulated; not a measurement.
{"material": "ZrO2 with Ga on 6.25% of the cation sites and compensating vacancies on 1.56% of the O sites, as a (001) film at +1% biaxial strain", "series": ["Fluorite oxides with 2 Ga on cation sites and 1 anion vacancy, in a cell of 32 formula units, as a (001) film at +1% strain: the host changes", "ZrO2 with 2 X on cation sites and 1 anion vacancy, in a cell of 32 formula units, as a (001) film at +1% strain: the element X changes", "ZrO2 with 2 Ga on cation sites and 1 anion vacancy, in a cell of 32 formula units, as a (001) film: the strain changes"], "method": "Plane-wave PAW DFT in our DFT code, with static nuclei, in a neutral periodic cell of 32 formula units, Zr30Ga2O63. Structures were searched with the learned potential PET-MAD, which also proposed the steps, and relaxed on r²SCAN+rVV10's forces at the k-point (¼, ¼, ¼). Values in r²SCAN, PBEsol and LDA are each relaxed again in that functional, on its own lattice, and HSE06's are single points on the r²SCAN+rVV10 structures. Energies, gaps and charges are taken on four k-points that include Γ, after a search for lower electronic states, which also tries spin in the main method, and in the others if the gap is narrow. A gap is between the last filled and the first empty level there, a defect's included. The smooth cutoff is centred at 570 eV, or 510 eV in HSE06. The film is a bulk cell with no surfaces, whose plane is held at this strain from the same composition's stress-free polar phase (positive is tensile). It can stretch and shear out of that plane. The polar phase's long axis is a, its polar and spacer layers alternate along b, and its polar axis is c. Space groups are those of the pure oxides. The starting state was tested for a plateau by relaxing its atoms further, towards 0.001 eV/Å, and then its cell if they moved, and any fall of over 0.5 meV per formula unit was kept. The reversed states and any minimum on a route weren't tested so. The cations are in one fixed quasi-random arrangement. Coordinations are Hoppe's effective ones, with their weighted bond lengths. The dopants' and vacancies' sites aren't searched again in the reversed state, so it can differ in energy. Uniform reversal is a climbing elastic band on which the rows of anions along c are held in step, as is the ions' net shift along a and b. The atoms are otherwise free. A barrier is its top over the starting state. That top wasn't tested for a second unstable direction, so a lower way may lie beside it. The polarisation is half the charge that a reversal moves along c, by Berry phases. Those phases, and the images' and the reversed state's energies, are at (¼, ¼, ¼). The steepest slope is the field along c at which the band's own path would run downhill throughout. Nothing is relaxed in a field, so it only estimates the intrinsic coercive field. Real films switch by nuclei and moving walls, at lower fields. The free path holds no atoms, and its barrier depends on the cell's size. It was searched with PET-MAD, on which its way between the saddles rests. The other methods have only the saddle that is highest in the main one.", "known_errors": ["The checks against measurements give mean differences, for r²SCAN+rVV10 unless another method is named. Our marks were set beforehand. A value's is in brackets, and changes between compositions or stresses have to be within 50% of their size, with 80% going the right way.", "The polarisation by the tetragonal route, against spontaneous ones inferred from Y-doped HfO2 films: 12% off on 3 values (mark 20%). This met our marks.", "That polarisation, against √3 times the remanent one of (111) HfO2 films with Ce, Y or Zr: 2.1 times as large on 5 values (mark 20%); the changes are 46% off; 2 of 2 go the right way. This missed our marks. A remanent value counts only the part of a film that is polar and switches.", "The steepest slope of a uniform reversal's energy against its polarisation, on the route where it's least, against the coercive fields along c of (111) HfO2 films with Ce, Y or Zr: 7.7 times as large on 5 values (mark 50%). This missed our marks. Films switch by nuclei and moving walls.", "Barriers have no measured values. Other dopants weren't checked, nor the effects of vacancies or strain.", "VASP's r²SCAN+rVV10 differs by 4% on 22 barriers (of 74 meV per formula unit on average).", "In undoped crystals, on 24 barriers (of 106 meV per formula unit on average), the differences from the RPA are 5% for r²SCAN+rVV10, 7% for r²SCAN, 5% for PBEsol, 9% for LDA and 12% for HSE06.", "The free path is searched twice, the second time harder, and the lower sound one is kept. ", "Our DFT code warns that the Berry phases' mesh is coarse, but 2×2×4 k-points changed 15 polarisations by 0.3% at most.", "Another quasi-random arrangement of the dopants changed 48 uniform barriers by 11% on average, and 37 meV per formula unit at most."], "doubts": ["Some of these results are doubtful; see the notes after them."], "starting_state": {"r²SCAN+rVV10": {"a_b_c_A": [5.314, 5.101, 5.049], "angles_deg": [90.4, 90.1, 90.0], "volume_per_cation_site_A3": 34.21, "by_element": {"Ga": {"coordination": 4.7, "bond_A": 1.953, "bader_charge_e": 2.0}, "Zr": {"coordination": 6.5, "bond_A": 2.143, "bader_charge_e": 2.69}, "O": {"coordination": 3.2, "bond_A": 2.131, "bader_charge_e": -1.34}}, "mean_anion_shifts_from_fluorite_A": {"tetragonal_along_a": 0.366, "polar_along_c": 0.227, "antipolar_along_c": 0.232}, "mean_stress_in_the_plane_GPa": 3.9}, "gap_eV": {"r²SCAN+rVV10": 3.97, "HSE06": 5.09}}, "uniform_reversal": {"by the tetragonal structure": {"motion": "The threefold oxygens go back through their fluorite sites, and the same layers end polar.", "no_band_to_a_reversed_state": "In r²SCAN+rVV10 the reversed state relaxed to a structure nearer to the tetragonal phase. It ended 0.18 Å rms from the pure tetragonal phase, with 0 atoms over 0.7 Å from its sites, and 7% of the way to the monoclinic phase.", "barrier_to_the_tetragonal_phase_meV_per_formula_unit": {"r²SCAN+rVV10": 10.7, "HSE06": 10.8}, "r²SCAN+rVV10": {"tetragonal_minimum": "yes", "anions'_mean_travel_against_the_cations_A": 0.21, "effective_charge_of_an_anion_over_that_travel_e": -1.93, "images": {"charge_switched_uC_per_cm2": [0.0, 5.9, 12.4, 20.3, 25.2, 31.8, 37.3], "energy_meV_per_formula_unit": [0.0, 2.7, 7.5, 10.9, 9.8, 5.5, 3.0], "largest_force_left_eV_per_A": 0.03}}, "top": {"r²SCAN+rVV10": {"a_b_c_A": [5.314, 5.101, 5.055], "angles_deg": [89.7, 88.8, 90.0], "volume_per_cation_site_A3": 34.25, "by_element": {"Ga": {"coordination": 4.0, "bond_A": 1.895, "bader_charge_e": 1.99}, "Zr": {"coordination": 6.1, "bond_A": 2.133, "bader_charge_e": 2.69}, "O": {"coordination": 3.0, "bond_A": 2.117, "bader_charge_e": -1.34}}, "mean_anion_shifts_from_fluorite_A": {"tetragonal_along_a": 0.338, "polar_along_c": 0.109, "antipolar_along_c": 0.105}, "mean_stress_in_the_plane_GPa": 3.6}, "gap_eV": {"r²SCAN+rVV10": 4.11, "HSE06": 5.23}}}, "with the layers changing roles": {"motion": "The spacer layers turn polar as the polar ones turn into spacers. Halfway is the Pbcn structure, or the tetragonal one where the antipolar shift vanishes.", "barrier_meV_per_formula_unit": {"r²SCAN+rVV10": 20.4, "PBEsol": 19.6, "HSE06": 14.4}, "HSE06_along_the_band": {"about": "The r²SCAN+rVV10 top is image 11, where the start is 0. HSE06 was run on each inner image whose r²SCAN+rVV10 energy over the start is positive and exceeds 80% of HSE06's at that top, and its highest counts as its top. Its own path wasn't relaxed.", "energy_by_image_meV_per_formula_unit": {"4": 11.7, "5": 13.9, "6": 13.6, "8": 3.2, "10": 2.9, "11": 13.9, "12": 14.4, "13": 13.1, "the band's end": 13.0}}, "polarisation_uC_per_cm2": {"r²SCAN+rVV10": 38.3, "PBEsol": 39.7, "LDA": 42.1}, "reversed_state's_energy_meV_per_formula_unit": {"r²SCAN+rVV10": 16.5, "PBEsol": 16.2, "LDA": 19.7}, "no_field": "In r²SCAN+rVV10, PBEsol and LDA the band takes another way, or is too irregular for one.", "antipolar_shift_near_halfway_A": {"r²SCAN+rVV10": 0.1, "PBEsol": 0.03, "LDA": 0.02}, "r²SCAN+rVV10": {"note": "A structure on the way lies below both polar states, so they're only metastable against it.", "anions'_mean_travel_against_the_cations_A": 0.43, "effective_charge_of_an_anion_over_that_travel_e": -1.93, "images": {"charge_switched_uC_per_cm2": [0.0, 5.1, 10.2, 15.4, 19.6, 24.7, 30.2, 37.2, 40.1, 39.6, 51.3, 61.9, 66.5, 71.6, 76.6], "energy_meV_per_formula_unit": [0.0, 2.0, 6.1, 10.4, 12.5, 13.2, 11.4, 9.0, 12.1, -12.6, 14.9, 20.5, 20.1, 18.0, 16.5], "largest_force_left_eV_per_A": 0.05}}, "top": {"r²SCAN+rVV10": {"a_b_c_A": [5.314, 5.101, 5.071], "angles_deg": [90.0, 87.0, 90.0], "volume_per_cation_site_A3": 34.32, "by_element": {"Ga": {"coordination": 4.6, "bond_A": 1.935, "bader_charge_e": 2.0}, "Zr": {"coordination": 6.1, "bond_A": 2.127, "bader_charge_e": 2.69}, "O": {"coordination": 3.1, "bond_A": 2.115, "bader_charge_e": -1.34}}, "mean_anion_shifts_from_fluorite_A": {"tetragonal_along_a": 0.354, "polar_along_c": -0.118, "antipolar_along_c": 0.152}, "mean_stress_in_the_plane_GPa": 2.0}, "gap_eV": {"r²SCAN+rVV10": 4.04, "HSE06": 5.15}}}, "across the cation planes": {"motion": "The threefold oxygens go on through a plane of cations, by the Pbcm structure. That moves charge the opposite way to the other two routes.", "barrier_meV_per_formula_unit": {"r²SCAN+rVV10": 138.0, "r²SCAN": 155.4, "PBEsol": 138.1, "LDA": 128.8, "HSE06": 175.9}, "polarisation_uC_per_cm2": {"r²SCAN+rVV10": 73.0, "r²SCAN": 74.8, "PBEsol": 71.9, "LDA": 71.3}, "steepest_slope_as_a_field_there_and_back_MV_per_cm": {"r²SCAN+rVV10": [15.3, 13.2], "r²SCAN": [16.4, 14.1], "PBEsol": [15.6, 13.6], "LDA": [15.6, 13.7]}, "reversed_state's_energy_meV_per_formula_unit": {"r²SCAN+rVV10": 9.2, "r²SCAN": 8.8, "PBEsol": 7.8, "LDA": 8.7}, "r²SCAN+rVV10": {"anions'_mean_travel_against_the_cations_A": 0.778, "effective_charge_of_an_anion_over_that_travel_e": -2.03, "images": {"charge_switched_uC_per_cm2": [0.0, 8.1, 18.3, 33.1, 52.0, 74.9, 94.0, 112.2, 127.2, 138.3, 146.0], "energy_meV_per_formula_unit": [0.0, 7.0, 33.8, 79.7, 118.6, 137.9, 122.6, 85.8, 45.2, 17.0, 9.2], "largest_force_left_eV_per_A": 0.04}}, "top": {"r²SCAN+rVV10": {"a_b_c_A": [5.314, 5.101, 4.918], "angles_deg": [89.7, 90.0, 90.0], "volume_per_cation_site_A3": 33.32, "by_element": {"Ga": {"coordination": 5.2, "bond_A": 1.996, "bader_charge_e": 1.98}, "Zr": {"coordination": 6.3, "bond_A": 2.148, "bader_charge_e": 2.67}, "O": {"coordination": 3.1, "bond_A": 2.126, "bader_charge_e": -1.34}}, "mean_anion_shifts_from_fluorite_A": {"tetragonal_along_a": 0.368, "polar_along_c": 0.61, "antipolar_along_c": 0.61}, "mean_stress_in_the_plane_GPa": 6.4}, "gap_eV": {"r²SCAN+rVV10": 3.71, "HSE06": 4.82}}}}, "easiest_uniform_route": {"r²SCAN+rVV10": "with the layers changing roles", "PBEsol": "with the layers changing roles", "HSE06": "with the layers changing roles"}, "lowest_free_path_found": {"search": "PET-MAD relaxed 8 paths, towards 2 reversed states. The one that was kept, by its r²SCAN+rVV10 top, began as the route with the layers changing roles, taken as a moving front. It has 2 high summits in PET-MAD, of which r²SCAN+rVV10 refined 1.", "barrier_meV_per_formula_unit": {"r²SCAN+rVV10": 18.5, "PBEsol": 18.2, "LDA": 21.6, "HSE06": 13.9}, "PET-MAD": {"deepest_well_on_the_way_under_both_polar_states_meV_per_formula_unit": 31}, "r²SCAN+rVV10": {"barrier_eV_per_cell": 0.59, "barrier_over_the_lowest_uniform_one": 0.91, "rows_of_oxygen_at_the_top": {"under a fifth of the way": 0, "on their way": 6, "over four fifths of the way": 10}}, "top": {"r²SCAN+rVV10": {"a_b_c_A": [5.314, 5.101, 5.066], "angles_deg": [90.0, 87.7, 90.0], "volume_per_cation_site_A3": 34.3, "by_element": {"Ga": {"coordination": 4.4, "bond_A": 1.927, "bader_charge_e": 2.0}, "Zr": {"coordination": 6.2, "bond_A": 2.131, "bader_charge_e": 2.69}, "O": {"coordination": 3.1, "bond_A": 2.119, "bader_charge_e": -1.34}}, "mean_anion_shifts_from_fluorite_A": {"tetragonal_along_a": 0.355, "polar_along_c": -0.139, "antipolar_along_c": 0.162}, "mean_stress_in_the_plane_GPa": 2.5}, "gap_eV": {"r²SCAN+rVV10": 4.04, "HSE06": 5.14}}}, "changes": {"from": "ZrO2 with Ga on 6.25% of the cation sites and compensating vacancies on 1.56% of the O sites, as a (001) film at 0% biaxial strain", "the barrier to uniform reversal with the layers changing roles, in meV per formula unit": {"r²SCAN+rVV10": -5.6, "PBEsol": -6.8, "HSE06": -9.0, "methods_agree_on_the_sign": "yes among these, but there is no value in r²SCAN and LDA"}, "the barrier to uniform reversal across the cation planes, in meV per formula unit": {"r²SCAN+rVV10": 9.2, "r²SCAN": 12.1, "PBEsol": 7.8, "LDA": 3.5, "HSE06": 12.9, "methods_agree_on_the_sign": "yes"}, "the barrier on the lowest free path found, in meV per formula unit": {"r²SCAN+rVV10": -4.2, "PBEsol": -4.5, "LDA": -2.8, "HSE06": -5.7, "methods_agree_on_the_sign": "yes among these, but there is no value in r²SCAN"}, "the polarisation that reverses across the cation planes, in μC/cm²": {"r²SCAN+rVV10": 1.4, "r²SCAN": 1.7, "PBEsol": 1.2, "LDA": 0.1, "methods_agree_on_the_sign": "too close to tell"}}, "r²SCAN+rVV10_structure_at_the_top_with_the_layers_changing_roles": {"cell_A": [[10.627, 0.0, 0.0], [0.0, 10.202, 0.0], [0.529, -0.002, 10.129]], "fractional_positions": {"Ga": "0.9946 0.9905 0.0125; 0.2267 0.5144 0.2733", "Zr": "0.0144 0.9849 0.5279; 0.9916 0.2332 0.2557; 0.9954 0.2363 0.7703; 0.0062 0.4874 0.0219; 0.0145 0.4868 0.5180; 0.9920 0.7481 0.2580; 0.9802 0.7420 0.7628; 0.2387 0.0165 0.2715; 0.2579 0.0227 0.7578; 0.2590 0.2782 0.0420; 0.2629 0.2703 0.5237; 0.2368 0.5047 0.7717; 0.2643 0.7561 0.0370; 0.2628 0.7527 0.5168; 0.5030 0.9941 0.0303; 0.5120 0.9868 0.5279; 0.4959 0.2476 0.2771; 0.4850 0.2571 0.7849; 0.5097 0.4948 0.0339; 0.5174 0.4895 0.5304; 0.4931 0.7446 0.2748; 0.4817 0.7522 0.7763; 0.7399 0.9976 0.2682; 0.7349 0.9970 0.7702; 0.7575 0.2525 0.0220; 0.7671 0.2545 0.5234; 0.7455 0.4986 0.2684; 0.7378 0.4933 0.7699; 0.7559 0.7584 0.0246; 0.7629 0.7547 0.5212", "O": "0.1563 0.1358 0.1423; 0.0799 0.1121 0.3811; 0.1610 0.1206 0.6250; 0.0822 0.0795 0.8714; 0.1004 0.3754 0.1511; 0.1710 0.3883 0.4018; 0.1071 0.3668 0.6510; 0.1485 0.3700 0.9008; 0.1607 0.6179 0.1327; 0.0778 0.6168 0.3725; 0.1635 0.6099 0.6206; 0.0783 0.6186 0.8756; 0.1005 0.8733 0.1052; 0.1560 0.8727 0.3951; 0.1115 0.8692 0.6667; 0.4074 0.1496 0.1257; 0.3340 0.1372 0.3817; 0.4092 0.1296 0.6405; 0.3240 0.1589 0.8806; 0.3520 0.4063 0.1669; 0.4200 0.3628 0.4194; 0.3581 0.3834 0.6601; 0.3960 0.3928 0.9107; 0.4196 0.6598 0.1073; 0.3302 0.6360 0.3624; 0.4155 0.6391 0.6226; 0.3190 0.6548 0.8691; 0.3526 0.8931 0.1530; 0.4077 0.8728 0.4025; 0.3577 0.8812 0.6452; 0.3790 0.8941 0.8983; 0.6559 0.1094 0.1224; 0.5805 0.1029 0.3730; 0.6683 0.0999 0.6156; 0.5749 0.1054 0.8715; 0.6067 0.3658 0.1522; 0.6633 0.3677 0.4009; 0.6087 0.3578 0.6526; 0.6445 0.3646 0.9024; 0.6611 0.6086 0.1213; 0.5821 0.6010 0.3694; 0.6712 0.5996 0.6144; 0.5715 0.6022 0.8644; 0.6017 0.8683 0.1492; 0.6536 0.8644 0.3991; 0.6064 0.8588 0.6504; 0.6393 0.8656 0.9005; 0.9083 0.1203 0.1112; 0.8304 0.1403 0.3631; 0.9170 0.1356 0.6188; 0.8266 0.1419 0.8628; 0.8550 0.3703 0.1469; 0.9141 0.3726 0.3953; 0.8593 0.3797 0.6481; 0.9005 0.3761 0.8967; 0.9073 0.6299 0.1203; 0.8321 0.6424 0.3651; 0.9139 0.6373 0.6144; 0.8231 0.6406 0.8667; 0.8473 0.8678 0.1566; 0.9082 0.8785 0.3993; 0.8566 0.8796 0.6493; 0.9020 0.8777 0.9035"}}, "notes_on_the_results": {"doubts": ["In r²SCAN, the reversed state of the route with the layers changing roles relaxed to a structure nearer to the monoclinic phase. It ended 0.14 Å rms from the pure monoclinic phase, with 0 atoms over 0.7 Å from its sites, and 17% of the way to the tetragonal phase.", "In LDA the band with the layers changing roles settled on another way than in r²SCAN+rVV10, so its top (24.2 meV per formula unit) isn't counted as this route's barrier.", "In r²SCAN no saddle was found near the free path's top, so it has no value there.", "In PET-MAD the free path passes through a structure 31 meV per formula unit below both polar states. The barrier that is given counts from the start, and the climb out of that structure is larger."]}, "run_times": ["tighter r²SCAN+rVV10 relaxations of the phases in our DFT code, 6 runs (95 atoms): 41 to 80 s each on 8 vCPUs (AMD EPYC, AMD EPYC 9755).", "one route's r²SCAN+rVV10 relaxations and elastic bands in our DFT code, with starts and steps from PET-MAD, 3 runs (95 atoms): 719 to 1,486 s each on 8 vCPUs (AMD EPYC 9755).", "a search for paths with PET-MAD, and its r²SCAN+rVV10 saddles in our DFT code, 2 runs (95 atoms): 854 to 1,045 s each on 16 vCPUs (AMD EPYC 9755, Intel Xeon 6975P-C).", "r²SCAN+rVV10 single points in our DFT code, with a search for lower electronic states and Bader charges (95 atoms): 1,801 s on 8 vCPUs (AMD EPYC 9755).", "the phases, bands and saddle relaxed again in r²SCAN, in our DFT code, with steps from PET-MAD (95 atoms): 2,367 s on 8 vCPUs (Intel Xeon 6975P-C).", "tighter r²SCAN relaxations of the phases in our DFT code (95 atoms): 239 s on 8 vCPUs (AMD EPYC 9755).", "r²SCAN single points in our DFT code, with a search for lower electronic states (95 atoms): 575 s on 8 vCPUs (AMD EPYC 9755).", "the phases, bands and saddle relaxed again in PBEsol, in our DFT code, with steps from PET-MAD (95 atoms): 1,099 s on 8 vCPUs (AMD EPYC 9755).", "tighter PBEsol relaxations of the phases in our DFT code (95 atoms): 220 s on 8 vCPUs (AMD EPYC 9755).", "PBEsol single points in our DFT code, with a search for lower electronic states (95 atoms): 144 s on 8 vCPUs (AMD EPYC 9755).", "the phases, bands and saddle relaxed again in LDA, in our DFT code, with steps from PET-MAD (95 atoms): 1,661 s on 8 vCPUs (AMD EPYC 9755).", "tighter LDA relaxations of the phases in our DFT code (95 atoms): 353 s on 8 vCPUs (Intel Xeon Platinum 8488C).", "LDA single points in our DFT code, with a search for lower electronic states (95 atoms): 122 s on 8 vCPUs (AMD EPYC 9755).", "HSE06 single points in our DFT code, with a search for lower electronic states, 3 runs (95 atoms): 13 to 58 s each on one H100.", "r²SCAN+rVV10 single points in our DFT code, with a search for lower electronic states and Berry phases (95 atoms): 1,909 s on 8 vCPUs (Intel Xeon 6975P-C).", "r²SCAN single points in our DFT code, with a search for lower electronic states and Berry phases (95 atoms): 490 s on 8 vCPUs (AMD EPYC 9755).", "PBEsol single points in our DFT code, with a search for lower electronic states and Berry phases (95 atoms): 435 s on 8 vCPUs (AMD EPYC 9755).", "LDA single points in our DFT code, with a search for lower electronic states and Berry phases (95 atoms): 371 s on 8 vCPUs (AMD EPYC 9755)."]}